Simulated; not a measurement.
{"formula": "Ba2Cu3AgAs4", "space_group": "P-4m2", "property": "orbital make-up of the electronic states", "method": {"name": "r²SCAN, with Löwdin's projections of the states", "program": "our DFT code", "known_error": "In our tests on 61 crystals, our DFT code and VASP agreed within 0.05 eV on a centre and 1 point on a share nine times in ten, but another choice of orbitals often changes a share by 10 to 60% of itself, and typically moves a centre by 0.1 eV, or by 0.3 for an early metal's d and 0.7 for a metal's p."}, "notes": ["Our DFT code projects the states on free atoms' orbitals, made orthogonal by Löwdin's method, and our own script averages over energy, so counts and shares are approximate.", "A shell's centre is the mean energy of the middle 80% of its filled states, over all its element's atoms, and its marks are the means around their 10% and 90% points. Its count includes its share of the bonds, so a formally empty shell has one too.", "Energies are from the Fermi level, and states are counted down to −12 eV, or −17 for Ba 5p, As 4s and As 4p. A shell may have gaps between its marks, so its centre is a mean and needn't be a level. Weight in a distant band can pull a mark far out, and the centre too.", "Densities of states are of both spins, and are converged to about 5%, except beside narrow peaks and in dips. Those at the Fermi level are averaged over about 0.1 eV, so beside a steep edge they take in its tail.", "The rest of the states lies in shells that aren't named, such as most elements' outer s, or in no orbital, as between the atoms. Most metals' empty p shells aren't projected on, so their neighbours' counts and shares take in part of that weight.", "The empty d shell of Ba is projected on for the shares, and not for the counts.", "The d shell of Ba is wide enough to take in part of the neighbours' states, so its weight at the Fermi level can be too high.", "These states are calculated without spin–orbit coupling, which would split Ba 5p."], "structure": {"cell": {"a": 4.498, "c": 10.256}, "sites": [["Ba", "2g", 0, 0.5, 0.2513], ["Cu", "1a", 0, 0, 0], ["Cu", "2g", 0, 0.5, 0.6128], ["Ag", "1b", 0.5, 0.5, 0], ["As", "1c", 0.5, 0.5, 0.5], ["As", "1d", 0, 0, 0.5], ["As", "2g", 0, 0.5, 0.8614]], "relaxed_in": "r²SCAN", "starting_structure": "a calculated one from the Alexandria database"}, "values": {"filled_shells": {"Ba 5p": {"electrons_per_atom": 6.0, "centre_eV": -13.17, "lower_mark_eV": -13.6, "upper_mark_eV": -11.5}, "Cu 3d": {"electrons_per_atom": 9.7, "centre_eV": -2.84, "lower_mark_eV": -3.9, "upper_mark_eV": -1.7}, "Ag 4d": {"electrons_per_atom": 9.8, "centre_eV": -4.79, "lower_mark_eV": -5.3, "upper_mark_eV": -3.1}, "As 4s": {"electrons_per_atom": 1.8, "centre_eV": -10.73, "lower_mark_eV": -12.6, "upper_mark_eV": -6.0}, "As 4p": {"electrons_per_atom": 4.2, "centre_eV": -2.84, "lower_mark_eV": -5.6, "upper_mark_eV": -0.6}}, "states_at_the_fermi_level_per_eV_per_atom": 0.41, "mean_states_per_eV_per_atom_in_ranges_from_the_fermi_level": {"−1.5 to 0 eV": 0.58, "−0.3 to 0 eV": 0.46, "0 to 0.3 eV": 0.32, "0 to 1.5 eV": 0.18}, "shares_at_the_fermi_level_percent": {"As 4p": 61, "Cu 3d": 19, "Ba 5d": 9, "Ag 4d": 4, "As 4s": 3, "the rest": 5}, "states_at_the_fermi_level_per_eV_per_atom_of_its_element": {"Ba 5d": 0.19, "Cu 3d": 0.25, "Ag 4d": 0.15, "As 4s": 0.025, "As 4p": 0.62}}, "ground_state": {"method": "r²SCAN", "program": "our DFT code", "energy_above_hull_meV_per_atom": 31, "magnetic_order": "none"}, "notes_on_the_results": {"notes": ["Within 1.5 eV of the Fermi level the density of states, per eV and atom and averaged over about 0.1 eV, is highest (0.77) at −1.40 eV. Within 1.5 eV of the Fermi level it is lowest (0.11) at +0.85 eV."]}, "run_times": {"this_property": ["Our DFT code, r²SCAN single point with density of states, 2 runs (10 atoms, 256 k-points, 1,575-point k-mesh for the density of states): 41 to 44 s each on 16 vCPUs (AMD EPYC).", "Of these, the runs added for the analysis of the shells (methods run: r²SCAN) used 11 vCPU-minutes.", "Of these, the runs added for the analysis of the Fermi level (methods run: r²SCAN) used 12 vCPU-minutes.", "A calculation may also rest on runs that weren't added for it."]}}